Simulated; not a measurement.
{"formula": "OsSi", "space_group": "P2_13", "property": "the gap in a hybrid made for molecules, with unscreened exchange at long range", "method": {"name": "a long-range corrected hybrid, starting from the crystal as relaxed in r²SCAN", "program": "dft", "settings": {"hybrid": "CAM-B3LYP"}, "run_in": "CAM-B3LYP", "as_run": ["The DFT code calculated the crystal as relaxed in r²SCAN, with no atom moved, in CAM-B3LYP, which has 19% exact exchange at short range and 65% at long range, with parameters fitted to molecules."], "in_general": "CAM-B3LYP (Yanai et al., 2004) and LC-ωPBE (Vydrov and Scuseria, 2006) lack a crystal's screening. Spin–orbit coupling and zero-point motion are left out. Allowing for those, in our tests CAM-B3LYP's gaps were 1 to 3 eV too wide in semiconductors and main-group oxides, and LC-ωPBE's 4 to 5, reaching 5 and 7 with partly filled d shells. CAM-B3LYP was within about 1 eV in alkali halides and alkaline-earth fluorides. The DFT code gives the levels and the moments. Our own scripts find the band edges, taking levels between the k-mesh's points from a like hybrid of shorter range."}, "notes": ["The DFT code calculated the crystal as relaxed in r²SCAN, with no atom moved, in CAM-B3LYP, which has 19% exact exchange at short range and 65% at long range, with parameters fitted to molecules."], "structure": {"cell": {"a": 4.758}, "sites": [["Os", "4a", 0.1264, 0.1264, 0.1264], ["Si", "4a", 0.4145, 0.4145, 0.4145]], "relaxed_in": "r²SCAN", "starting_structure": "a measured one from the Crystallography Open Database"}, "values": {"band_gap_by_CAM-B3LYP_in_eV": 3.69}, "notes_on_the_results": {"notes": ["Band gap (CAM-B3LYP): 3.69 eV, indirect, from a point near k = (0.29, 0, 0) to a point near k = (0.4, 0.04, 0). At their nearest, the two edges' k-points lie 0.15 Å⁻¹ apart. The least direct gap is 3.76 eV, at a point near k = (0.35, 0, 0). r²SCAN's own gap is 0.61 eV, and its least direct gap is 0.67 eV. Here k is in the reciprocal axes of the conventional cell."]}, "run_times": {"this_calculation": ["CAM-B3LYP single point (8 atoms, 128 k-points): 13 s on 16 vCPUs (AMD EPYC).", "The DFT code, double-range-separated hybrid single point with band energies (8 atoms, 128 k-points, bands at 3 k-points): 32 s on 16 vCPUs (AMD EPYC).", "Together these used 12 vCPU-minutes."]}}